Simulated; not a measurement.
{"formula": "Y5RhSe4", "space_group": "I4/mmm", "property": "orbital make-up of the electronic states", "method": {"name": "r²SCAN, with Löwdin's projections of the states", "program": "our DFT code", "known_error": "In our tests on 61 crystals, our DFT code and VASP agreed within 0.05 eV on a centre and 1 point on a share nine times in ten, but another choice of orbitals often changes a share by 10 to 60% of itself, and typically moves a centre by 0.1 eV, or by 0.3 for an early metal's d and 0.7 for a metal's p."}, "notes": ["Our DFT code projects the states on free atoms' orbitals, made orthogonal by Löwdin's method, and our own script averages over energy, so counts and shares are approximate.", "A shell's centre is the mean energy of the middle 80% of its filled states, over all its element's atoms, and its marks are the means around their 10% and 90% points. Its count includes its share of the bonds, so a formally empty shell has one too.", "Energies are from the Fermi level, and states are counted down to −12 eV, or −17 for Y 4d and Se 4p. A shell may have gaps between its marks, so its centre is a mean and needn't be a level. Weight in a distant band can pull a mark far out, and the centre too.", "Densities of states are of both spins, and are converged to about 5%, except beside narrow peaks and in dips. Those at the Fermi level are averaged over about 0.1 eV, so beside a steep edge they take in its tail.", "The rest of the states lies in shells that aren't named, such as most elements' outer s, or in no orbital, as between the atoms. Most metals' empty p shells aren't projected on, so their neighbours' counts and shares take in part of that weight.", "The d shell of Y is wide enough to take in part of the neighbours' states, so its weight in the filled states and at the Fermi level can be too high.", "These states are calculated without spin–orbit coupling, which would split Se 4p."], "values": {"filled_shells": {"Y 4d": {"electrons_per_atom": 2.1, "centre_eV": null, "lower_mark_eV": null, "upper_mark_eV": -0.3}, "Rh 4d": {"electrons_per_atom": 8.5, "centre_eV": -2.64, "lower_mark_eV": -3.2, "upper_mark_eV": -1.9}, "Se 4p": {"electrons_per_atom": 4.6, "centre_eV": -4.89, "lower_mark_eV": -6.1, "upper_mark_eV": -3.7}}, "states_at_the_fermi_level_per_eV_per_atom": 0.45, "mean_states_per_eV_per_atom_in_ranges_from_the_fermi_level": {"−1.5 to 0 eV": 0.28, "−0.3 to 0 eV": 0.51, "0 to 0.3 eV": 0.52, "0 to 1.5 eV": 0.59}, "shares_at_the_fermi_level_percent": {"Y 4d": 74, "Rh 4d": 6, "Se 4p": 5, "the rest": 15}, "states_at_the_fermi_level_per_eV_per_atom_of_its_element": {"Y 4d": 0.67, "Rh 4d": 0.25, "Se 4p": 0.054}}, "structure": {"cell": {"a": 4.06, "c": 29.065}, "sites": [["Y", "2a", 0, 0, 0], ["Y", "4e", 0, 0, 0.2062], ["Y", "4e", 0, 0, 0.4088], ["Rh", "2b", 0, 0, 0.5], ["Se", "4e", 0, 0, 0.1044], ["Se", "4e", 0, 0, 0.3058]], "relaxed_in": "r²SCAN", "starting_structure": "a calculated one from the Alexandria database"}, "ground_state": {"method": "r²SCAN", "program": "our DFT code", "energy_above_hull_meV_per_atom": 49, "magnetic_order": "none"}, "notes_on_the_results": {"notes": ["Part of Y 4d lies far down, among the s bands, which pull its lower mark down to −9.3 eV, and can pull its centre too, which comes out at −3.31 eV, so neither is given as a value.", "Within 1.5 eV of the Fermi level the density of states, per eV and atom and averaged over about 0.1 eV, is highest (0.72) at the upper end of that range. Within 1.5 eV of the Fermi level it is lowest (0.11) at −1.30 eV."]}, "run_times": {"this_property": ["Our DFT code, r²SCAN single point with density of states (10 atoms, 9×9×9 k-mesh, 16×16×16 k-mesh for the density of states): 36 s on 16 vCPUs (AMD EPYC)."]}}